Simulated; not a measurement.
{"formula": "CuScO2", "space_group": "R-3m", "property": "Raman spectrum", "method": {"name": "harmonic modes at Γ, from force constants, Born charges and Raman tensors by perturbation theory in r²SCAN, with Placzek's formula for a powder's areas at 532 nm and 300 K, off resonance", "program": "The DFT code, with our own scripts for the modes, their symmetries and their areas", "known_error": "In our tests on 40 insulators, half of 110 measured Raman lines were met within 1.4%, and nine in ten within 7%; the line of largest area was the one that is measured strongest in 8 of 10 crystals (whose spectra we took from memory), and no efficiency was set against a measured one."}, "notes": ["Strongest means of largest area. Widths aren't calculated, and a narrow line may stand taller.", "Only a few kinds of bond are examined in naming a mode's motion, so it may also stretch others.", "The remaining notes are on the crystal's structure and ground state.", "r²SCAN binds monovalent Cu in oxides too weakly against divalent Cu and the metal, by about 0.1 eV for each Cu atom in our test against measurement. So it makes Cu₂O unstable against CuO and Cu, though the real one is stable.", "r²SCAN puts Cu's and Ag's filled d levels too high, so such a compound's gap is typically 0.8 to 1.5 eV too narrow, and can close."], "caution": "Some of these results are doubtful; see the notes after them.", "structure": {"cell": {"a": 3.216, "c": 17.031}, "sites": [["Cu", "3a", 0, 0, 0], ["Sc", "3b", 0, 0, 0.5], ["O", "6c", 0, 0, 0.107]], "relaxed_in": "r²SCAN", "starting_structure": "a measured one from the Crystallography Open Database"}, "values": {"lines_allowed_by_symmetry": 2, "strongest_line_cm-1": 391, "strongest_line_percent_of_area": 56, "strongest_line_efficiency_1e-9_per_cm_per_sr": 180, "total_efficiency_1e-9_per_cm_per_sr": 330, "lines": [{"frequency_cm-1": 391, "symmetry": "Eg", "area_percent_of_strongest": 100, "kinetic_energy_and_motion": "O 100%; turns CuO₂ groups"}, {"frequency_cm-1": 700, "symmetry": "A1g", "area_percent_of_strongest": 79, "kinetic_energy_and_motion": "O 100%; stretches Cu–O symmetrically"}], "optical_modes_by_where_symmetry_allows_them": {"Raman": "A1g + Eg", "infrared": "2A2u + 2Eu"}, "mean_electronic_permittivity": 5.51}, "ground_state": {"method": "r²SCAN", "program": "dft", "energy_above_hull_meV_per_atom": 12, "magnetic_order": "none"}, "notes_on_the_results": {"notes": ["The line at 700 cm⁻¹ is 79% as strong as the strongest, so the calculation's error could make them change places.", "With a least direct gap of only 2.47 eV in r²SCAN, the Raman strengths are rough, and in our test a gap of 1.2 eV gave ZnO the wrong strongest line. They grow fast as a gap narrows, so any error in the gap shows in them, and a laser of 2.33 eV that is near the real gap, or above it, gives other strengths, by resonance.", "A separate calculation of its harmonic spectrum, by frozen waves, found no imaginary mode at its own wavevectors."]}, "run_times": {"this_property": ["r²SCAN DFPT Γ-point phonons, permittivity and Born charges with their ground state (4 atoms, 338 k-points, further k-points of its own for the field's response): 13 s on 4 vCPUs (AMD EPYC).", "r²SCAN DFPT Raman tensors and χ⁽²⁾ with their ground state (4 atoms, 7×7×7 k-mesh, 9×9×9 k-mesh for the density and further k-points of its own for the field's response): 20 s on 16 vCPUs (AMD EPYC).", "Together these used 6.2 vCPU-minutes."]}}